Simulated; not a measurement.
{"formula": "Cu3Fe4V6O24", "space_group": "P1", "property": "infrared spectrum", "method": {"name": "r²SCAN+U (U = 2.5 eV on Fe and 1 eV on V), from the harmonic vibrations at Γ and the Born charges, with those charges from Berry phases, and with the electronic permittivity in HSE06", "program": "dft", "known_error": "In our tests of r²SCAN on 200 measured infrared and Raman lines of 41 crystals, half of the frequencies were within 1.6% and nine in ten within 7%, soft ones worst, but no intensity was compared with a measurement; none of those tests was on a magnet."}, "notes": ["In our tests HSE06's electronic permittivity was 5% below the measured one in MnO, and 7 to 25% below PBEsol+U's in four oxides.", "By symmetry, the optical modes are 108A, seen in both Raman and infrared spectra.", "Only a few kinds of bond are examined in naming a mode's motion, so it may also stretch others.", "The lines are at their harmonic, transverse frequencies. Stability away from Γ wasn't calculated. Intensities are areas, averaged over directions and for a mole of the formula as it's written. A relative one has the largest as 100. Only the main shares of the kinetic energy are given.", "The remaining notes are on the crystal's structure and ground state.", "r²SCAN+U can choose the wrong magnetic order, or give one to a crystal that really has none."], "caution": "The crystal's structure or ground state is in some doubt; see the notes after the results.", "values": {"infrared_active_lines": 108, "strongest_line_cm-1": 674, "its_intensity_km_per_mol": 8919, "total_intensity_km_per_mol": 45719, "highest_polar_longitudinal_frequency_cm-1": 1032, "lines": [{"frequency_cm-1": 56, "symmetry": "A", "relative_intensity": 2, "raman_active": true, "kinetic_energy": "Cu 60%, O 27%"}, {"frequency_cm-1": 69, "symmetry": "A", "relative_intensity": 0, "raman_active": true, "kinetic_energy": "Cu 63%, O 24%"}, {"frequency_cm-1": 76, "symmetry": "A", "relative_intensity": 0, "raman_active": true, "kinetic_energy": "Cu 67%, O 23%"}, {"frequency_cm-1": 80, "symmetry": "A", "relative_intensity": 0, "raman_active": true, "kinetic_energy": "O 48%, Cu 31%"}, {"frequency_cm-1": 96, "symmetry": "A", "relative_intensity": 0, "raman_active": true, "kinetic_energy": "O 52%, V 22%, Fe 17%"}, {"frequency_cm-1": 105, "symmetry": "A", "relative_intensity": 0, "raman_active": true, "kinetic_energy": "O 41%, Cu 22%, V 19%"}, {"frequency_cm-1": 108, "symmetry": "A", "relative_intensity": 0, "raman_active": true, "kinetic_energy": "O 49%, V 26%, Fe 22%"}, {"frequency_cm-1": 113, "symmetry": "A", "relative_intensity": 0, "raman_active": true, "kinetic_energy": "O 50%, Cu 22%, V 17%"}, {"frequency_cm-1": 114, "symmetry": "A", "relative_intensity": 0, "raman_active": true, "kinetic_energy": "O 53%, Fe 18%, Cu 17%"}, {"frequency_cm-1": 122, "symmetry": "A", "relative_intensity": 0, "raman_active": true, "kinetic_energy": "O 42%, V 21%, Fe 20%"}, {"frequency_cm-1": 124, "symmetry": "A", "relative_intensity": 0, "raman_active": true, "kinetic_energy": "O 58%, V 18%"}, {"frequency_cm-1": 127, "symmetry": "A", "relative_intensity": 0, "raman_active": true, "kinetic_energy": "O 56%, V 16%, Fe 15%"}, {"frequency_cm-1": 130, "symmetry": "A", "relative_intensity": 0, "raman_active": true, "kinetic_energy": "O 62%, V 16%"}, {"frequency_cm-1": 139, "symmetry": "A", "relative_intensity": 0, "raman_active": true, "kinetic_energy": "O 43%, Cu 31%, V 16%"}, {"frequency_cm-1": 146, "symmetry": "A", "relative_intensity": 0, "raman_active": true, "kinetic_energy": "O 34%, Fe 32%, V 23%"}, {"frequency_cm-1": 149, "symmetry": "A", "relative_intensity": 0, "raman_active": true, "kinetic_energy": "Fe 37%, O 34%, Cu 17%"}, {"frequency_cm-1": 153, "symmetry": "A", "relative_intensity": 0, "raman_active": true, "kinetic_energy": "Fe 45%, O 39%"}, {"frequency_cm-1": 157, "symmetry": "A", "relative_intensity": 0, "raman_active": true, "kinetic_energy": "O 31%, Fe 25%, V 23%"}, {"frequency_cm-1": 158, "symmetry": "A", "relative_intensity": 0, "raman_active": true, "kinetic_energy": "O 37%, V 23%, Cu 21%"}, {"frequency_cm-1": 165, "symmetry": "A", "relative_intensity": 0, "raman_active": true, "kinetic_energy": "O 42%, Cu 22%, Fe 20%"}, {"frequency_cm-1": 168, "symmetry": "A", "relative_intensity": 0, "raman_active": true, "kinetic_energy": "O 48%, V 30%", "motion": "shifts VO₄ groups"}, {"frequency_cm-1": 172, "symmetry": "A", "relative_intensity": 0, "raman_active": true, "kinetic_energy": "O 46%, V 27%, Fe 19%"}, {"frequency_cm-1": 173, "symmetry": "A", "relative_intensity": 0, "raman_active": true, "kinetic_energy": "O 48%, Fe 29%, V 16%"}, {"frequency_cm-1": 179, "symmetry": "A", "relative_intensity": 5, "raman_active": true, "kinetic_energy": "O 48%, Fe 25%, V 16%"}, {"frequency_cm-1": 187, "symmetry": "A", "relative_intensity": 0, "raman_active": true, "kinetic_energy": "O 51%, V 28%"}, {"frequency_cm-1": 189, "symmetry": "A", "relative_intensity": 0, "raman_active": true, "kinetic_energy": "O 61%, V 20%"}, {"frequency_cm-1": 201, "symmetry": "A", "relative_intensity": 1, "raman_active": true, "kinetic_energy": "O 43%, Fe 28%, Cu 17%"}, {"frequency_cm-1": 203, "symmetry": "A", "relative_intensity": 0, "raman_active": true, "kinetic_energy": "O 50%, Fe 26%, V 21%"}, {"frequency_cm-1": 210, "symmetry": "A", "relative_intensity": 3, "raman_active": true, "kinetic_energy": "O 55%, V 24%"}, {"frequency_cm-1": 219, "symmetry": "A", "relative_intensity": 0, "raman_active": true, "kinetic_energy": "O 55%, V 21%, Fe 16%"}, {"frequency_cm-1": 222, "symmetry": "A", "relative_intensity": 4, "raman_active": true, "kinetic_energy": "O 59%, Fe 17%, Cu 16%"}, {"frequency_cm-1": 225, "symmetry": "A", "relative_intensity": 0, "raman_active": true, "kinetic_energy": "O 56%, Fe 29%"}, {"frequency_cm-1": 227, "symmetry": "A", "relative_intensity": 3, "raman_active": true, "kinetic_energy": "O 66%, Fe 20%"}, {"frequency_cm-1": 230, "symmetry": "A", "relative_intensity": 4, "raman_active": true, "kinetic_energy": "O 61%, Fe 24%"}, {"frequency_cm-1": 235, "symmetry": "A", "relative_intensity": 0, "raman_active": true, "kinetic_energy": "O 80%", "motion": "turns VO₄ groups"}, {"frequency_cm-1": 244, "symmetry": "A", "relative_intensity": 6, "raman_active": true, "kinetic_energy": "O 65%"}, {"frequency_cm-1": 247, "symmetry": "A", "relative_intensity": 2, "raman_active": true, "kinetic_energy": "O 68%, Fe 18%"}, {"frequency_cm-1": 251, "symmetry": "A", "relative_intensity": 1, "raman_active": true, "kinetic_energy": "O 73%"}, {"frequency_cm-1": 256, "symmetry": "A", "relative_intensity": 0, "raman_active": true, "kinetic_energy": "O 63%, Fe 15%"}, {"frequency_cm-1": 264, "symmetry": "A", "relative_intensity": 0, "raman_active": true, "kinetic_energy": "O 74%"}, {"frequency_cm-1": 265, "symmetry": "A", "relative_intensity": 3, "raman_active": true, "kinetic_energy": "O 58%, V 20%"}, {"frequency_cm-1": 272, "symmetry": "A", "relative_intensity": 0, "raman_active": true, "kinetic_energy": "O 61%"}, {"frequency_cm-1": 274, "symmetry": "A", "relative_intensity": 0, "raman_active": true, "kinetic_energy": "O 80%"}, {"frequency_cm-1": 278, "symmetry": "A", "relative_intensity": 2, "raman_active": true, "kinetic_energy": "O 83%"}, {"frequency_cm-1": 287, "symmetry": "A", "relative_intensity": 8, "raman_active": true, "kinetic_energy": "O 70%, Fe 20%"}, {"frequency_cm-1": 289, "symmetry": "A", "relative_intensity": 0, "raman_active": true, "kinetic_energy": "O 66%, Fe 19%", "motion": "bends VO₄ groups"}, {"frequency_cm-1": 293, "symmetry": "A", "relative_intensity": 6, "raman_active": true, "kinetic_energy": "O 80%", "motion": "bends VO₄ groups"}, {"frequency_cm-1": 296, "symmetry": "A", "relative_intensity": 4, "raman_active": true, "kinetic_energy": "O 65%, Fe 19%"}, {"frequency_cm-1": 300, "symmetry": "A", "relative_intensity": 3, "raman_active": true, "kinetic_energy": "O 57%, Fe 28%"}, {"frequency_cm-1": 303, "symmetry": "A", "relative_intensity": 7, "raman_active": true, "kinetic_energy": "O 65%, V 16%"}, {"frequency_cm-1": 311, "symmetry": "A", "relative_intensity": 1, "raman_active": true, "kinetic_energy": "O 61%, V 22%"}, {"frequency_cm-1": 314, "symmetry": "A", "relative_intensity": 0, "raman_active": true, "kinetic_energy": "O 70%, V 20%"}, {"frequency_cm-1": 319, "symmetry": "A", "relative_intensity": 0, "raman_active": true, "kinetic_energy": "O 78%", "motion": "bends VO₄ groups"}, {"frequency_cm-1": 320, "symmetry": "A", "relative_intensity": 1, "raman_active": true, "kinetic_energy": "O 69%, V 17%", "motion": "bends VO₄ groups"}, {"frequency_cm-1": 327, "symmetry": "A", "relative_intensity": 0, "raman_active": true, "kinetic_energy": "O 69%, V 18%", "motion": "bends VO₄ groups"}, {"frequency_cm-1": 337, "symmetry": "A", "relative_intensity": 4, "raman_active": true, "kinetic_energy": "O 78%", "motion": "bends VO₄ groups"}, {"frequency_cm-1": 348, "symmetry": "A", "relative_intensity": 2, "raman_active": true, "kinetic_energy": "O 57%, V 20%, Fe 16%"}, {"frequency_cm-1": 352, "symmetry": "A", "relative_intensity": 0, "raman_active": true, "kinetic_energy": "O 64%, V 22%", "motion": "bends VO₄ groups"}, {"frequency_cm-1": 357, "symmetry": "A", "relative_intensity": 0, "raman_active": true, "kinetic_energy": "O 80%", "motion": "bends VO₄ groups"}, {"frequency_cm-1": 365, "symmetry": "A", "relative_intensity": 3, "raman_active": true, "kinetic_energy": "O 73%", "motion": "bends VO₄ groups"}, {"frequency_cm-1": 370, "symmetry": "A", "relative_intensity": 0, "raman_active": true, "kinetic_energy": "O 68%, V 19%", "motion": "bends VO₄ groups"}, {"frequency_cm-1": 374, "symmetry": "A", "relative_intensity": 2, "raman_active": true, "kinetic_energy": "O 70%", "motion": "bends VO₄ groups"}, {"frequency_cm-1": 375, "symmetry": "A", "relative_intensity": 1, "raman_active": true, "kinetic_energy": "O 71%", "motion": "bends VO₄ groups"}, {"frequency_cm-1": 380, "symmetry": "A", "relative_intensity": 6, "raman_active": true, "kinetic_energy": "O 74%", "motion": "bends VO₄ groups"}, {"frequency_cm-1": 388, "symmetry": "A", "relative_intensity": 0, "raman_active": true, "kinetic_energy": "O 67%"}, {"frequency_cm-1": 392, "symmetry": "A", "relative_intensity": 2, "raman_active": true, "kinetic_energy": "O 57%, Fe 26%", "motion": "stretches Fe–O"}, {"frequency_cm-1": 394, "symmetry": "A", "relative_intensity": 3, "raman_active": true, "kinetic_energy": "O 68%, V 16%", "motion": "bends VO₄ groups"}, {"frequency_cm-1": 398, "symmetry": "A", "relative_intensity": 1, "raman_active": true, "kinetic_energy": "O 69%, Fe 20%", "motion": "stretches Fe–O"}, {"frequency_cm-1": 398, "symmetry": "A", "relative_intensity": 5, "raman_active": true, "kinetic_energy": "O 57%, Fe 22%, V 19%", "motion": "stretches Fe–O"}, {"frequency_cm-1": 402, "symmetry": "A", "relative_intensity": 0, "raman_active": true, "kinetic_energy": "O 84%", "motion": "bends VO₄ groups"}, {"frequency_cm-1": 406, "symmetry": "A", "relative_intensity": 1, "raman_active": true, "kinetic_energy": "O 90%", "motion": "bends VO₄ groups"}, {"frequency_cm-1": 416, "symmetry": "A", "relative_intensity": 4, "raman_active": true, "kinetic_energy": "O 83%", "motion": "bends VO₄ groups"}, {"frequency_cm-1": 427, "symmetry": "A", "relative_intensity": 0, "raman_active": true, "kinetic_energy": "O 86%", "motion": "bends VO₄ groups"}, {"frequency_cm-1": 431, "symmetry": "A", "relative_intensity": 2, "raman_active": true, "kinetic_energy": "O 82%", "motion": "bends VO₄ groups"}, {"frequency_cm-1": 435, "symmetry": "A", "relative_intensity": 0, "raman_active": true, "kinetic_energy": "O 83%", "motion": "bends VO₄ groups"}, {"frequency_cm-1": 436, "symmetry": "A", "relative_intensity": 2, "raman_active": true, "kinetic_energy": "O 65%, V 19%", "motion": "bends VO₄ groups"}, {"frequency_cm-1": 448, "symmetry": "A", "relative_intensity": 2, "raman_active": true, "kinetic_energy": "O 83%", "motion": "bends VO₄ groups"}, {"frequency_cm-1": 451, "symmetry": "A", "relative_intensity": 1, "raman_active": true, "kinetic_energy": "O 84%", "motion": "bends VO₄ groups"}, {"frequency_cm-1": 454, "symmetry": "A", "relative_intensity": 3, "raman_active": true, "kinetic_energy": "O 87%", "motion": "bends VO₄ groups"}, {"frequency_cm-1": 459, "symmetry": "A", "relative_intensity": 2, "raman_active": true, "kinetic_energy": "O 90%", "motion": "bends VO₄ groups"}, {"frequency_cm-1": 471, "symmetry": "A", "relative_intensity": 3, "raman_active": true, "kinetic_energy": "O 79%", "motion": "bends VO₄ groups"}, {"frequency_cm-1": 476, "symmetry": "A", "relative_intensity": 1, "raman_active": true, "kinetic_energy": "O 86%", "motion": "bends VO₄ groups"}, {"frequency_cm-1": 485, "symmetry": "A", "relative_intensity": 8, "raman_active": true, "kinetic_energy": "O 85%", "motion": "bends VO₄ groups"}, {"frequency_cm-1": 498, "symmetry": "A", "relative_intensity": 6, "raman_active": true, "kinetic_energy": "O 90%", "motion": "bends VO₄ groups"}, {"frequency_cm-1": 674, "symmetry": "A", "relative_intensity": 100, "raman_active": true, "kinetic_energy": "O 62%, V 37%", "motion": "stretches V–O antisymmetrically"}, {"frequency_cm-1": 684, "symmetry": "A", "relative_intensity": 33, "raman_active": true, "kinetic_energy": "O 66%, V 33%", "motion": "stretches V–O antisymmetrically"}, {"frequency_cm-1": 688, "symmetry": "A", "relative_intensity": 4, "raman_active": true, "kinetic_energy": "O 65%, V 35%", "motion": "stretches V–O antisymmetrically"}, {"frequency_cm-1": 711, "symmetry": "A", "relative_intensity": 57, "raman_active": true, "kinetic_energy": "O 66%, V 33%", "motion": "stretches V–O antisymmetrically"}, {"frequency_cm-1": 716, "symmetry": "A", "relative_intensity": 4, "raman_active": true, "kinetic_energy": "O 68%, V 31%", "motion": "stretches V–O antisymmetrically"}, {"frequency_cm-1": 739, "symmetry": "A", "relative_intensity": 21, "raman_active": true, "kinetic_energy": "O 73%, V 26%", "motion": "stretches V–O antisymmetrically"}, {"frequency_cm-1": 743, "symmetry": "A", "relative_intensity": 0, "raman_active": true, "kinetic_energy": "O 73%, V 26%", "motion": "stretches V–O antisymmetrically"}, {"frequency_cm-1": 747, "symmetry": "A", "relative_intensity": 2, "raman_active": true, "kinetic_energy": "O 73%, V 26%", "motion": "stretches V–O antisymmetrically"}, {"frequency_cm-1": 756, "symmetry": "A", "relative_intensity": 11, "raman_active": true, "kinetic_energy": "O 72%, V 27%", "motion": "stretches V–O antisymmetrically"}, {"frequency_cm-1": 771, "symmetry": "A", "relative_intensity": 0, "raman_active": true, "kinetic_energy": "O 72%, V 28%", "motion": "stretches V–O antisymmetrically"}, {"frequency_cm-1": 784, "symmetry": "A", "relative_intensity": 0, "raman_active": true, "kinetic_energy": "O 80%, V 20%", "motion": "stretches V–O"}, {"frequency_cm-1": 794, "symmetry": "A", "relative_intensity": 16, "raman_active": true, "kinetic_energy": "O 81%, V 18%", "motion": "stretches V–O"}, {"frequency_cm-1": 821, "symmetry": "A", "relative_intensity": 19, "raman_active": true, "kinetic_energy": "O 75%, V 25%", "motion": "stretches V–O antisymmetrically"}, {"frequency_cm-1": 827, "symmetry": "A", "relative_intensity": 15, "raman_active": true, "kinetic_energy": "O 76%, V 24%", "motion": "stretches V–O antisymmetrically"}, {"frequency_cm-1": 850, "symmetry": "A", "relative_intensity": 4, "raman_active": true, "kinetic_energy": "O 86%", "motion": "stretches V–O"}, {"frequency_cm-1": 866, "symmetry": "A", "relative_intensity": 17, "raman_active": true, "kinetic_energy": "O 77%, V 23%", "motion": "stretches V–O antisymmetrically"}, {"frequency_cm-1": 878, "symmetry": "A", "relative_intensity": 1, "raman_active": true, "kinetic_energy": "O 81%, V 19%", "motion": "stretches V–O antisymmetrically"}, {"frequency_cm-1": 882, "symmetry": "A", "relative_intensity": 8, "raman_active": true, "kinetic_energy": "O 82%, V 18%", "motion": "stretches V–O"}, {"frequency_cm-1": 916, "symmetry": "A", "relative_intensity": 4, "raman_active": true, "kinetic_energy": "O 96%", "motion": "stretches V–O"}, {"frequency_cm-1": 928, "symmetry": "A", "relative_intensity": 30, "raman_active": true, "kinetic_energy": "O 84%, V 16%", "motion": "stretches V–O"}, {"frequency_cm-1": 935, "symmetry": "A", "relative_intensity": 3, "raman_active": true, "kinetic_energy": "O 97%", "motion": "stretches V–O symmetrically"}, {"frequency_cm-1": 956, "symmetry": "A", "relative_intensity": 3, "raman_active": true, "kinetic_energy": "O 79%, V 21%", "motion": "stretches V–O"}, {"frequency_cm-1": 966, "symmetry": "A", "relative_intensity": 13, "raman_active": true, "kinetic_energy": "O 78%, V 21%", "motion": "stretches V–O antisymmetrically"}, {"frequency_cm-1": 974, "symmetry": "A", "relative_intensity": 4, "raman_active": true, "kinetic_energy": "O 79%, V 21%", "motion": "stretches V–O antisymmetrically"}]}, "structure": {"cell": {"a": 6.576, "b": 8.023, "c": 9.761, "alpha": 106.26, "beta": 103.54, "gamma": 102.26}, "sites": [["Cu", "1a", 0, 0, 0], ["Cu", "1a", 0.272, 0.7817, 0.2792], ["Cu", "1a", 0.7189, 0.2016, 0.7041], ["Fe", "1a", 0.048, 0.7075, 0.5144], ["Fe", "1a", 0.3857, 0.4454, 0.1114], ["Fe", "1a", 0.6251, 0.5515, 0.8929], ["Fe", "1a", 0.9627, 0.2984, 0.4951], ["V", "1a", 0.114, 0.6066, 0.8424], ["V", "1a", 0.2241, 0.156, 0.7733], ["V", "1a", 0.4193, 0.2362, 0.3856], ["V", "1a", 0.5957, 0.7736, 0.6282], ["V", "1a", 0.7835, 0.8464, 0.2328], ["V", "1a", 0.8958, 0.3962, 0.1679], ["O", "1a", 0.0066, 0.2111, 0.671], ["O", "1a", 0.0801, 0.5614, 0.6517], ["O", "1a", 0.1338, 0.5212, 0.1556], ["O", "1a", 0.1364, 0.8225, 0.9278], ["O", "1a", 0.1861, 0.9394, 0.6891], ["O", "1a", 0.211, 0.1916, 0.9577], ["O", "1a", 0.242, 0.2882, 0.478], ["O", "1a", 0.3189, 0.0168, 0.2723], ["O", "1a", 0.3354, 0.537, 0.9272], ["O", "1a", 0.3476, 0.742, 0.4977], ["O", "1a", 0.4475, 0.3633, 0.2733], ["O", "1a", 0.4787, 0.2689, 0.7698], ["O", "1a", 0.5281, 0.7287, 0.2298], ["O", "1a", 0.568, 0.6356, 0.7322], ["O", "1a", 0.6685, 0.2757, 0.5219], ["O", "1a", 0.6743, 0.4592, 0.0767], ["O", "1a", 0.7062, 0.9897, 0.7546], ["O", "1a", 0.7697, 0.7263, 0.5302], ["O", "1a", 0.7961, 0.8114, 0.0486], ["O", "1a", 0.8229, 0.0627, 0.3232], ["O", "1a", 0.8771, 0.1816, 0.0857], ["O", "1a", 0.8824, 0.4814, 0.8576], ["O", "1a", 0.9266, 0.4431, 0.3578], ["O", "1a", 0.9977, 0.7821, 0.3294]], "relaxed_in": "r²SCAN+U (U = 2.5 eV on Fe and 1 eV on V)", "starting_structure": "a measured one from the Crystallography Open Database"}, "ground_state": {"method": "r²SCAN+U", "program": "dft", "energy_above_hull_meV_per_atom": 0, "magnetic_order": "ferrimagnetic", "kind_of_order_is_decided_in_this_method": false}, "notes_on_the_results": {"notes": ["The Born charges, as means over directions and each element's atoms, are 2.32 for Cu, 4.61 for Fe, 4.56 for V and −2.20 for O. A line's dipole needn't follow from the mean Born charges, since their principal values run from 1.41 to 2.96 for Cu and from −5.74 to −0.57 for O.", "The remaining notes are on the crystal's structure and ground state.", "The crystal's relaxation began in space group P-1 with 37 atoms in the primitive cell, and didn't keep that symmetry.", "The magnetic order is undecided, since the lowest states are too close to rank with confidence.", "The gap depends on the order: in r²SCAN+U and on the same k-points, another state, with opposed spins and no net moment, has a gap that is 0.15 eV narrower.", "The crystal has moments on Cu, which has no U, and in our tests on such compounds the gap in r²SCAN+U was typically a third of HSE06's."]}, "run_times": {"this_property": ["r²SCAN+U finite-difference Γ-point phonons with their ground state (37 atoms, 60 k-points, spin-polarised): 4.0 h on 16 vCPUs (Intel Xeon).", "r²SCAN+U single point with Berry-phase polarisation, 223 runs (37 atoms, 120 k-points, spin-polarised): 90 s to 7.5 min each on 16 vCPUs, summing to 12 h.", "HSE06 single point (37 atoms, 24 k-points, spin-polarised): 5.0 min on 16 vCPUs (Intel Xeon).", "HSE06 DFPT permittivity and Born charges with their ground state (37 atoms, 24 k-points, further k-points of its own for the field's response, spin-polarised): 36 min on 32 vCPUs (Intel Xeon).", "Together these used 282 vCPU-hours."]}}